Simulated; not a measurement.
{"formula": "Cu2CdSnTe4", "space_group": "I-42m", "property": "a calculation that gave no result", "of": {"calculation": "band gap's change with temperature"}, "method": {"name": "the non-adiabatic theory of Allen, Heine and Cardona, with r²SCAN's electrons and harmonic phonons from displaced atoms in a supercell", "program": "dft"}, "notes": ["The remaining notes are on the crystal's structure and ground state.", "r²SCAN+rVV10 puts Cu's and Ag's filled d levels too high, so such a compound's gap is typically 0.6 to 1.1 eV too narrow, and can close.", "With spin–orbit coupling a gap in r²SCAN+rVV10 is usually too narrow, so it needn't be nearer the real one than the gap without."], "structure": {"cell": {"a": 6.218, "c": 12.3}, "sites": [["Cu", "4d", 0, 0.5, 0.25], ["Cd", "2a", 0, 0, 0], ["Sn", "2b", 0, 0, 0.5], ["Te", "8i", 0.2479, 0.2479, 0.358]], "relaxed_in": "r²SCAN+rVV10", "starting_structure": "a calculated one from the Materials Project"}, "ground_state": {"method": "r²SCAN+rVV10", "program": "dft", "energy_above_hull_meV_per_atom": 12, "magnetic_order": "none"}, "notes_on_the_results": {"notes": ["The long polar waves need the crystal's Born charges, which couldn't be had. The response to a field didn't converge with the k-points."]}, "run_times": {"this_calculation": ["r²SCAN single point (8 atoms, 144 k-points): 15 s on 4 vCPUs (Intel Xeon).", "r²SCAN DFPT permittivity and Born charges with their ground state (8 atoms, 144 k-points, 1,152-point k-mesh for the field's response in a reduced basis): 4.9 min on 16 vCPUs (Intel Xeon).", "r²SCAN DFPT permittivity and Born charges with their ground state (8 atoms, 800 k-points, 1,920-point k-mesh for the field's response in a reduced basis): 28 min on 32 vCPUs (AMD EPYC).", "The learned potential PET-OMAD, relaxation, and quasi-harmonic phonons in supercells (8-atom unit cell): 2.4 min on 4 vCPUs (AMD EPYC).", "r²SCAN+rVV10 single point, 7 runs (8 atoms, 144 k-points): 26 to 61 s each on 4 vCPUs (Intel Xeon), summing to 4.5 min.", "r²SCAN+rVV10 single point with band energies, 6 runs (8 atoms, 5×5×5 k-mesh, bands at 61 k-points): 58 to 96 s each on 4 vCPUs (Intel Xeon), summing to 7.5 min.", "r²SCAN+rVV10 single point with band energies (8 atoms, 144 k-points, bands at 99 k-points): 29 s on 16 vCPUs (AMD EPYC).", "The learned potential PET-MAD, relaxation, and quasi-harmonic phonons in supercells (8-atom unit cell): 3.0 min on 4 vCPUs (AMD EPYC).", "Together these used 18 vCPU-hours."]}}